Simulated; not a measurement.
{"formula": "SrCO3", "space_group": "Pnma", "property": "orbital make-up of the electronic states", "method": {"name": "r²SCAN, with Löwdin's projections of the states", "program": "our DFT code", "known_error": "In our tests on 61 crystals, our DFT code and VASP agreed within 0.05 eV on a centre and 1 point on a share nine times in ten, but another choice of orbitals often changes a share by 10 to 60% of itself, and typically moves a centre by 0.1 eV, or by 0.3 for an early metal's d and 0.7 for a metal's p."}, "notes": ["Our DFT code projects the states on free atoms' orbitals, made orthogonal by Löwdin's method, and our own script averages over energy, so counts and shares are approximate.", "A shell's centre is the mean energy of the middle 80% of its filled states, over all its element's atoms, and its marks are the means around their 10% and 90% points. Its count includes its share of the bonds, so a formally empty shell has one too.", "What a shell has below the lowest energy that is counted, as in the 2s bands of N, O and F, is left out, so its count can be short.", "Energies are from the valence-band top, and states are counted down to −12 eV. A shell may have gaps between its marks, so its centre is a mean and needn't be a level. Weight in a distant band can pull a mark far out, and the centre too.", "The shares of the highest filled and the lowest empty state are means over any states that are degenerate with them. Those within 0.3 eV can differ, since a flatter band nearby can outweigh that state.", "The rest of the states lies in shells that aren't named, such as most elements' outer s, or in no orbital, as between the atoms. Most metals' empty p shells aren't projected on, so their neighbours' counts and shares take in part of that weight.", "The empty d shell of Sr is projected on for the shares, and not for the counts.", "The d shell of Sr is wide enough to take in part of the neighbours' states, so its weight in the filled states can be too high.", "The remaining notes are on the crystal's structure and ground state.", "The gap in r²SCAN is typically 20 to 30% too narrow, by our tests."], "values": {"filled_shells": {"C 2p": {"electrons_per_atom": 1.4, "centre_eV": -5.85, "lower_mark_eV": -6.5, "upper_mark_eV": -4.9}, "O 2p": {"electrons_per_atom": 4.9, "centre_eV": -2.95, "lower_mark_eV": -6.7, "upper_mark_eV": -0.7}}, "shares_within_0.3_eV_of_the_valence_band_top_percent": {"O 2p": 97, "Sr 4d": 2, "the rest": 1}, "shares_within_0.3_eV_of_the_conduction_band_bottom_percent": {"C 2p": 47, "Sr 4d": 27, "O 2p": 21, "the rest": 5}, "shares_of_the_highest_filled_state_percent": {"O 2p": 99, "the rest": 1}, "shares_of_the_lowest_empty_state_percent": {"C 2p": 47, "Sr 4d": 30, "O 2p": 18, "the rest": 5}}, "structure": {"cell": {"a": 5.992, "b": 5.115, "c": 8.43}, "sites": [["Sr", "4c", 0.2434, 0.25, 0.0837], ["C", "4c", 0.0868, 0.25, 0.7415], ["O", "4c", 0.0962, 0.25, 0.5892], ["O", "8d", 0.0874, 0.0321, 0.8183]], "relaxed_in": "r²SCAN", "starting_structure": "a measured one from the Crystallography Open Database"}, "ground_state": {"method": "r²SCAN", "program": "our DFT code", "energy_above_hull_meV_per_atom": 0, "magnetic_order": "none"}, "run_times": {"this_property": ["Our DFT code, r²SCAN single point with density of states, 2 runs (20 atoms, 75 k-points, 770-point k-mesh for the density of states): 14 to 35 s each on 16 vCPUs.", "Of these, the runs added for the analysis of the shells used 9.3 vCPU-minutes.", "Of these, the runs added for the analysis of the band edges used 3.7 vCPU-minutes."]}}